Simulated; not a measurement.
{"formula": "BeSO4·4H2O", "space_group": "I-4c2", "property": "effective masses", "method": {"name": "r²SCAN+rVV10 without spin–orbit coupling or phonons, as the bare bands' conductivity masses, averaged over each edge's carriers at 300 K", "program": "The DFT code and BoltzTraP2 26.3.1"}, "notes": ["A carrier's mass is the harmonic mean over directions.", "The distance to the next band is the least at one k-point, among the states within 0.1 eV of the edge.", "Coordinates of k are in the reciprocal axes of the conventional cell.", "The remaining notes are on the crystal's structure and ground state.", "In a crystal of molecules, the gap in r²SCAN+rVV10 was typically 35 to 45% narrower than by G₀W₀ in our tests."], "caution": "Some of these results are doubtful; see the notes after them.", "structure": {"cell": {"a": 8.021, "c": 10.41}, "sites": [["Be", "4b", 0, 0, 0], ["H", "16i", 0.0426, 0.2314, 0.1182], ["H", "16i", 0.1269, 0.218, 0.3856], ["S", "4c", 0, 0.5, 0.25], ["O", "16i", 0.0847, 0.373, 0.6698], ["O", "16i", 0.1047, 0.1374, 0.0787]], "relaxed_in": "r²SCAN+rVV10", "starting_structure": "a measured one from the Crystallography Open Database"}, "values": {"electron_mass_mₑ": 0.56, "electron_masses_by_direction_mₑ": {"in the ab plane": 0.56, "along c": 0.57}, "electron_density_of_states_mass_mₑ": 0.56, "effective_density_of_conduction_states_at_300_K_per_cm3": 1e+19, "conduction_bottom_at": "Γ", "distance_to_the_next_conduction_band_eV": 3.09, "hole_mass_mₑ": 6.3, "hole_masses_by_direction_mₑ": {"in the ab plane": 5.5, "along c": 8.9}, "hole_density_of_states_mass_mₑ": 9.6, "effective_density_of_valence_states_at_300_K_per_cm3": 7.5e+20, "valence_top_at": "zone-boundary point k = (0.5, 0.5, 0)", "distance_to_the_next_valence_band_eV": 0.0}, "ground_state": {"method": "r²SCAN+rVV10", "program": "dft", "energy_above_hull_meV_per_atom": 0, "magnetic_order": "none"}, "notes_on_the_results": {"on_the_method": {"known_error": "We have no test on crystals of molecules or on bands as narrow as its holes', whose masses depend strongly on the functional, and whose real carriers often hop as small polarons."}}, "run_times": {"this_property": ["r²SCAN+rVV10 single point with band energies, 5 runs (36 atoms, 3×3×3 k-mesh): from 9 s (bands at 27 k-points) to 35 s (bands at 320 k-points) on 16 vCPUs (AMD EPYC), summing to 2.1 min.", "BoltzTraP2, band interpolation and Boltzmann transport (36 atoms, 7 bands, 248 irreducible k-points): 4 s on 4 vCPUs (AMD EPYC).", "Together these used 34 vCPU-minutes."]}}